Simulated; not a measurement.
{"formula": "LaMg2Zn", "space_group": "F-43m", "property": "optical response and colour of a metal", "method": {"name": "r²SCAN", "program": "dft", "known_error": "In our tests on 21 metals, its reflectance near 633 nm missed the measured one by 4 percentage points in the median, but by 19 to 28 in copper, TiN and AuAl₂, and in an earlier test by 38 in VN."}, "notes": ["The spectrum is that of independent particles, without local fields or spin–orbit coupling. The free electrons' damping isn't calculated, but taken as 0.1 eV. The transitions between bands are smeared by 0.1 eV, and their lifetimes, which would smooth peaks and dips, are left out.", "A reflectance is a flat surface's at normal incidence, and the colour is that of its mirror reflection in daylight. They and ε are means over polarisations. The film is free-standing and has that mean ε, and the sunlight is AM1.5G. The sphere is far smaller than the wavelength, and a value for a range is a mean over photon energy.", "r²SCAN misplaces the f levels of La, so the transitions from or to them are unreliable.", "The lowest plasmon is taken as the first energy at which ε₁ rises through zero with an ε₂ under 2, or under 5 if that zero is sharp. The strongest peak of energy loss can lie far higher. Over 8 eV ε₁ often grazes zero, so the plasmon can be many eV wide, and another zero could have counted. Its energy hasn't been tested against measurement."], "values": {"unscreened_plasma_energy_of_free_electrons_eV": 4.43, "lowest_plasmon_eV": 11.51, "interband_onset_eV": 0.56, "reflectance_percent": {"450 nm": 69, "550 nm": 63, "633 nm": 59, "650 nm": 59}, "permittivity_at_633_nm": {"ε1": 2.3, "ε2": 31}, "interband_ε2": {"0.5 eV": 0.44, "0.75 eV": 7.7, "1 eV": 23, "1.25 eV": 27, "1.5 eV": 17, "2 eV": 30, "3 eV": 9.4, "5 eV": 5.7}, "colour_CIELAB": {"L*": 83, "a*": -1, "b*": -5, "C*": 5}, "sunlight_absorbed_by_an_opaque_piece_percent": 42, "daylight_through_a_10_nm_film_percent": 15, "absorption_of_a_small_sphere_in_water_um2_per_um3": {"400 to 700 nm": 13, "700 to 1350 nm": 4.7}, "mean_interband_ε2_from_800_to_2500_nm": 17}, "structure": {"cell": {"a": 7.259}, "sites": [["La", "4a", 0, 0, 0], ["Mg", "4b", 0.5, 0.5, 0.5], ["Mg", "4c", 0.25, 0.25, 0.25], ["Zn", "4d", 0.75, 0.75, 0.75]], "relaxed_in": "r²SCAN", "starting_structure": "a calculated one from the Alexandria database"}, "ground_state": {"method": "r²SCAN", "program": "dft", "energy_above_hull_meV_per_atom": 32, "magnetic_order": "none"}, "notes_on_the_results": {"notes": ["The mean ε₁ first rises through zero at 0.73 eV, but with an ε₂ of 12 that is too damped to count as a plasmon. The lowest zero that is sharp, or has little loss, is the plasmon at 11.51 eV.", "Up to 8 eV, the mean ε₂ of the transitions between bands has local peaks of 28 at 1.2 eV, 31 at 1.9 eV and 8.3 at 4.6 eV. It first reaches 1 at 0.56 eV. A clear window, in which it stays under 1 just above the plasmon, is looked for only where the plasmon lies under 5 eV.", "Between 0.5 and 5 eV, a small sphere of it in water absorbs with its most prominent peak at 3.76 eV, where its cross-section for each volume is 81 μm² per μm³ and ε is −2.7 + 4.8i. The sphere's plasmon needs ε₁ near −3.5 and a small ε₂."]}, "run_times": {"this_property": ["r²SCAN single point with independent-particle optics (4 atoms, 9×9×9 k-mesh, 62 bands, k·p interpolation between the k-points): 32 s on 4 vCPUs (AMD EPYC)."]}}